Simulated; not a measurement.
{"formula": "FeRuTe4", "space_group": "P2/m", "property": "lattice thermal conductivity", "of": {"temperature_K": 300}, "method": {"name": "the phonons' Boltzmann equation with three-phonon, four-phonon and isotope scattering, and wave-like tunnelling between branches, on forces from r²SCAN", "program": "The DFT code, phono3py 4.13 and FourPhonon 1.3, with our own scripts for the force constants", "known_error": "In our test of r²SCAN near 300 K on 44 crystals that are bonded in three dimensions, it lay typically 13% above single crystals' measured values and 50% above polycrystals', and one in ten was off by a factor of 2."}, "notes": ["Fe and Ru are ordered here on sites with like surroundings, over which a real sample may mix them at random. The conductivity is the ordered model's. Scattering by disorder is left out, so the disordered alloy's may be several times lower, above all where it mixes unlike masses.", "The conductivity is a mean over directions, for the perfect lattice as it is at 0 K, whether or not that survives to this temperature.", "The force constants were fitted to the forces in 244 randomly displaced supercells, with Born charges found by perturbation theory with r²SCAN.", "The strongest bonds set the cubic forces' share, which says little of a loosely held atom.", "The carriers' medians are weighted by the heat that each mode carries, and that of the free path needn't be the product of the other two. These medians follow whichever modes still carry the heat, so more scattering can raise them.", "Branches are counted from the lowest at each wavevector.", "The phonons' mesh has 2,431 wavevectors, and a listed mode's share of the heat is that of all its equivalent wavevectors together. The modes nearest Γ also stand for the longer waves that the mesh misses, so their shares, and those of the lowest frequencies, depend on the mesh.", "The grains' walls are taken to scatter every phonon. The values by axis within one grain include tunnelling.", "An element's sites are numbered in the order in which the structure lists them.", "Wavevectors q are in the reciprocal axes of the conventional cell.", "The values leave out spin–orbit coupling."], "caution": "The crystal's structure or ground state is in some doubt; see the notes after the results.", "values": {"conductivity_W_per_m_K": 18, "conductivity_by_axis_W_per_m_K": {"a": 18, "b": 20, "c": 17}, "isotopically_pure_conductivity_W_per_m_K": 20, "conductivity_in_100_nm_grains_W_per_m_K": 9.8, "conductivity_by_axis_within_one_100_nm_grain_W_per_m_K": {"a": 9.8, "b": 11, "c": 8.7}, "frequency_below_which_heat_is_carried_in_100_nm_grains_cm-1": {"50%": 89, "90%": 155}, "percent_of_heat_by_the_lowest_three_branches_in_100_nm_grains": 65, "lattice_thermal_diffusivity_mm2_per_s": 10, "isochoric_heat_capacity_MJ_per_m3_K": 1.76, "heat_carriers": {"median_free_path_nm": 80, "median_speed_km_per_s": 2.5, "median_lifetime_ps": 32, "percent_of_heat_capacity_that_carries_half_the_heat": 2.9}, "frequency_below_which_heat_is_carried_cm-1": {"50%": 71, "90%": 140}, "percent_of_heat_by_frequency_cm-1": {"0 to 20": 4, "20 to 40": 18, "40 to 60": 18, "60 to 80": 20, "80 to 100": 16, "100 to 120": 8, "120 to 140": 6, "140 to 160": 5, "over 160": 5}, "percent_of_heat_by_branch": {"1": 30, "2": 23, "3": 25, "4": 5, "5": 4, "6": 3, "7 to 18": 11}, "modes_that_carry_the_most_heat": [{"branch": 3, "at": "q = (1/13, 0, 0)", "equivalent_wavevectors": 2, "frequency_cm-1": 23, "speed_km_per_s": 4.7, "lifetime_ps": 310, "percent_of_heat": 1.8}, {"branch": 3, "at": "q = (0, 1/17, 0)", "equivalent_wavevectors": 2, "frequency_cm-1": 24, "speed_km_per_s": 4.8, "lifetime_ps": 200, "percent_of_heat": 1.3}, {"branch": 3, "at": "q = (0, 0, 1/11)", "equivalent_wavevectors": 2, "frequency_cm-1": 26, "speed_km_per_s": 5.4, "lifetime_ps": 160, "percent_of_heat": 1.2}, {"branch": 3, "at": "q = (0, 1/17, 1/11)", "equivalent_wavevectors": 4, "frequency_cm-1": 32, "speed_km_per_s": 4.7, "lifetime_ps": 110, "percent_of_heat": 1.1}, {"branch": 3, "at": "q = (1/13, 1/17, 0)", "equivalent_wavevectors": 4, "frequency_cm-1": 35, "speed_km_per_s": 5.0, "lifetime_ps": 83, "percent_of_heat": 0.9}, {"branch": 1, "at": "q = (1/13, 1/17, 0)", "equivalent_wavevectors": 4, "frequency_cm-1": 19, "speed_km_per_s": 2.7, "lifetime_ps": 280, "percent_of_heat": 0.9}, {"branch": 1, "at": "q = (0, 0, 1/11)", "equivalent_wavevectors": 2, "frequency_cm-1": 12, "speed_km_per_s": 2.6, "lifetime_ps": 420, "percent_of_heat": 0.7}, {"branch": 1, "at": "q = (0, 1/17, 0)", "equivalent_wavevectors": 2, "frequency_cm-1": 13, "speed_km_per_s": 2.5, "lifetime_ps": 380, "percent_of_heat": 0.7}], "heat_capacity_weighted_anharmonic_linewidth_percent_of_frequency": 0.34, "cubic_forces_at_classical_thermal_displacements_percent_of_harmonic": 12, "four_phonon_percent_of_heat_carrying_phonons_scattering": 3, "tunnelling_percent_of_conductivity": 0}, "structure": {"cell": {"a": 5.299, "b": 3.96, "c": 6.347, "beta": 90.15}, "sites": [["Fe", "1a", 0, 0, 0], ["Ru", "1h", 0.5, 0.5, 0.5], ["Te", "2m", 0.2161, 0, 0.3603], ["Te", "2n", 0.2732, 0.5, 0.8695]], "relaxed_in": "r²SCAN", "starting_structure": "a calculated one from the Open Quantum Materials Database"}, "ground_state": {"method": "r²SCAN", "program": "dft", "energy_above_hull_meV_per_atom": 20, "magnetic_order": "none"}, "notes_on_the_results": {"notes": ["The conductivity would be 4% higher without four-phonon scattering, and 2% lower in the relaxation-time approximation.", "Our own correction for the longest sound waves, which phono3py's mesh samples poorly, gives 6% of the conductivity.", "By the fitted force constants, the lowest optical mode at Γ is 110 cm⁻¹, moving the atoms mostly along b, with 73% of its kinetic energy on Te (43% on Te2 and 30% on Te1), 17% on Ru and 10% on Fe; and the lowest mode of the waves that double the cell, at q = (0, 0, 1/2), is 64 cm⁻¹, moving the atoms mostly along b, with 70% of its kinetic energy on Te (64% on Te1) and 30% on Ru. A mode can be low because its atoms are heavy, so these shares needn't show which atom is held most loosely.", "A separate calculation of its harmonic spectrum, by frozen waves, found no imaginary mode at its own wavevectors.", "The remaining notes are on the crystal's structure and ground state.", "In r²SCAN, a gap as narrow as this crystal's is often half the real one, or less."]}, "run_times": {"this_property": ["Drawing of randomly displaced supercells: 2 s on 4 vCPUs (AMD EPYC).", "r²SCAN single point, 234 runs: from 15 s (24 atoms, 2×2×2 k-mesh) to 42 s (30 atoms, 12 k-points) on 4 vCPUs (AMD EPYC), summing to 94 min.", "r²SCAN single point, 14 runs: from 9 s (30 atoms, 15 k-points) to 22 s (30 atoms, 3×3×3 k-mesh) on 16 vCPUs (AMD EPYC), summing to 3.1 min.", "r²SCAN DFPT permittivity and Born charges with their ground state (6 atoms, 160 k-points, 936-point k-mesh for the density and further k-points of its own for the field's response): 89 s on 16 vCPUs (AMD EPYC).", "phono3py and FourPhonon, phonon Boltzmann transport with three-phonon scattering and randomly sampled four-phonon processes, after a fit of force constants to given forces (6 atoms, 2,431 three-phonon q-points): 9.5 min on 16 vCPUs (AMD EPYC).", "Together these used 10 vCPU-hours."]}}